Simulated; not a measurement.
{"material": "amorphous SiO₂/largely crystalline HfO₂ with an oxide layer of U", "family": "dipole layers between amorphous silica and largely crystalline hafnia", "design": {"dopant": "U", "codopant": null, "share": 50}, "added_cations_1e14_per_cm2": {"U": 7.26}, "method": "Learned potentials made this structure. NEP89 quenched the two films, and PET-MAD relaxed them, and then, with every mass set to 25 u, melted the middle of the stack at 5000 K, held it at 3200 K for 4.5 ps, cooled it to 1400 K in 9 ps and then to 100 K, and relaxed it. r²SCAN at 500 eV (PAW, Γ point, dipole correction) then relaxed it for up to 12 steps, towards 0.12 eV/Å. Atoms tagged 0 stayed where the potentials put them, and those tagged 2 moved as one body. The undoped stacks' and crystalline oxides' values were calculated beforehand in the DFT code, with the same PAW files. A threshold shift is the vacuum step of a blank, which is the same stack with a layer of HfO₂, less this stack's.", "check_against_measurements": "This method missed its check: for six elements, differences between mean shifts were 0.32 V off, where 0.25 was allowed and predicting no change gives 0.44. That supports a large change's direction, and not its size. The other quantities are unchecked. No measured shift was compared for U.", "limits": "There is no silicon channel, gate metal or fixed charge, and the layer was put at the interface by hand. The potentials have no explicit long-range electrostatics. PET-MAD's energies favour large dipoles more than r²SCAN's do, so it probably exaggerates differences between layers. The slab's free faces can set its gap. The melt's height is fixed by an assumed volume for each oxide, which the added thickness mostly repeats.", "note": "This is one small glass. Its step scatters from glass to glass by 0.6 to 1.2 V, depending on the layer, so only the mean of many is a prediction. A state's shares are as the DFT code divides it among the atoms, and another division would give other shares.", "zero_of_the_shifts": "The blank only adds HfO₂ to HfO₂, which should shift nothing, yet its vacuum step lies 0.26 ± 0.05 V from that of the stack with no layer, for an unknown cause. So the zero of these shifts is unsure by about that much, and those from the blank were mostly more negative than the measured ones.", "threshold_shift_of_all_cells_V": {"mean": -0.264, "standard_error": 0.067, "cells": 119, "mean_from_the_stack_with_no_layer": -0.005}, "r2SCAN": {"vacuum_step_hafnia_less_silica_eV": -1.233, "slab_gap_eV": 1.545, "highest_filled_state_shares": {"O": 0.95, "Si": 0.0, "Hf": 0.05, "U": 0.0}, "lowest_empty_state_shares": {"O": 0.07, "Si": 0.0, "Hf": 0.0, "U": 0.93}, "threshold_shift_V": 0.227, "largest_force_left_eV_per_angstrom": 1.339, "dopants": {"U": {"effective_coordination_number": 4.67, "oxygen_bond_angstrom": 2.015, "share_of_its_oxygens_on_Si": 0.46, "share_of_its_oxygens_on_Hf": 0.41}}, "Si_O_Si_bridges": 37, "oxygens_on_one_Si": 22, "O_O_bonds": 0}, "structure_from_the_learned_potentials": {"cell_angstrom": [10.5, 10.5, 31.0], "elements": "O Si O Si O O O O O O Si O Si O O O O Si O Si O O O Si O O Si O O O O Si Si Si O O Si O Si O O O O O O O Si Si Si O Si O Si Si O Si O O O O Si O Si Si O O O O O O Si O O Hf O O Hf Hf Hf Hf O Hf O O Hf O Hf Hf Hf Hf O Hf O O O Hf O O Hf Hf O O O O O O O O O O O Hf Hf O O O O O Hf O Hf Hf O Hf Hf O O O Hf O O O O O O O Hf O O O O O O O O O O U O O O O O O O O O O U O U O O O O U O O O U O U O U O U", "tags": "01110011101001001010010001100110000011100011000111010000011110111111101121121222211212222111122112211222212212121121222121121112222112111112121111111111111111111111111111111111", "positions_angstrom": [[3.092, 1.121, 7.785], [2.462, 10.44, 11.332], [5.551, 5.621, 9.66], [6.858, 8.268, 11.176], [2.183, 6.984, 5.993], [3.866, 6.94, 8.034], [1.704, 2.295, 9.659], [10.197, 2.509, 14.087], [2.472, 8.966, 11.989], [9.058, 6.115, 8.703], [4.512, 1.01, 13.048], [5.565, 9.463, 7.626], [1.804, 0.98, 8.75], [10.451, 4.277, 9.158], [3.583, 2.873, 5.97], [0.832, 9.074, 6.632], [9.729, 2.396, 10.62], [8.568, 6.41, 7.192], [2.071, 10.239, 9.759], [7.041, 9.083, 8.188], [3.903, 4.361, 8.268], [3.78, 3.619, 17.265], [1.005, 6.893, 8.305], [4.42, 4.039, 6.753], [9.868, 6.897, 6.303], [2.314, 5.886, 16.107], [8.587, 0.166, 17.081], [9.535, 0.22, 5.624], [8.294, 2.97, 8.253], [1.759, 1.809, 16.01], [7.524, 6.805, 11.009], [8.001, 0.454, 6.156], [0.483, 0.132, 6.358], [3.167, 1.306, 6.179], [6.786, 10.088, 5.419], [8.024, 4.979, 6.57], [0.725, 5.266, 12.096], [6.077, 3.307, 16.057], [5.411, 3.365, 17.522], [7.524, 7.674, 7.434], [7.779, 2.079, 5.978], [0.487, 0.898, 7.805], [6.976, 9.013, 9.756], [5.233, 2.426, 13.097], [7.997, 10.326, 7.686], [5.934, 3.531, 6.96], [3.774, 6.914, 6.39], [9.041, 3.498, 9.609], [0.832, 2.406, 11.018], [5.261, 8.007, 11.559], [7.532, 3.424, 6.902], [5.923, 5.168, 12.198], [3.947, 5.738, 9.141], [5.308, 9.598, 6.029], [4.627, 8.132, 5.678], [0.841, 7.464, 6.781], [4.285, 0.281, 5.612], [3.976, 7.841, 14.077], [1.876, 9.512, 15.274], [10.06, 4.605, 15.641], [9.565, 3.976, 14.247], [4.343, 5.45, 5.925], [0.059, 5.91, 9.251], [6.717, 5.412, 10.783], [7.858, 4.287, 10.436], [1.284, 3.789, 11.717], [3.942, 0.618, 11.558], [0.312, 6.197, 10.815], [7.881, 4.036, 14.149], [1.712, 0.873, 5.547], [10.209, 1.874, 18.936], [5.423, 10.346, 13.792], [3.623, 3.069, 23.575], [7.407, 8.509, 20.007], [6.224, 10.154, 19.575], [8.824, 8.316, 25.529], [1.203, 4.688, 19.849], [10.12, 3.064, 25.157], [2.209, 8.317, 24.056], [4.872, 3.065, 25.159], [6.344, 10.065, 23.767], [6.264, 1.626, 20.304], [7.656, 1.413, 21.881], [8.873, 6.564, 23.572], [3.239, 10.113, 21.266], [8.823, 1.318, 25.529], [10.12, 6.564, 25.157], [10.122, 10.064, 25.158], [7.457, 1.315, 24.054], [2.817, 1.721, 17.942], [2.548, 8.346, 22.085], [6.542, 5.088, 20.252], [7.771, 4.85, 21.951], [8.872, 10.064, 23.572], [3.574, 8.318, 25.533], [8.85, 3.092, 21.446], [6.063, 7.659, 18.538], [3.574, 4.821, 25.533], [2.208, 4.818, 24.058], [9.564, 6.426, 21.527], [7.615, 9.201, 12.212], [0.764, 4.815, 25.58], [3.574, 1.318, 25.532], [8.824, 4.816, 25.53], [1.095, 6.567, 23.768], [7.436, 0.563, 16.009], [8.874, 3.065, 23.571], [6.017, 8.314, 25.577], [2.999, 5.794, 19.194], [6.346, 3.064, 23.768], [7.623, 3.22, 19.916], [4.872, 10.064, 25.158], [4.607, 9.419, 18.419], [5.189, 6.243, 21.015], [6.016, 1.314, 25.58], [7.781, 1.399, 13.225], [1.095, 3.065, 23.77], [1.095, 10.067, 23.769], [7.458, 4.815, 24.054], [0.922, 6.554, 20.642], [2.207, 1.316, 24.058], [3.269, 6.732, 21.145], [2.215, 1.324, 21.993], [7.457, 8.315, 24.054], [3.835, 9.688, 15.176], [9.124, 9.506, 20.041], [10.27, 8.254, 22.193], [3.623, 10.066, 23.574], [4.871, 6.564, 25.158], [6.344, 6.564, 23.767], [3.624, 6.568, 23.573], [4.724, 1.118, 21.487], [3.938, 8.491, 20.096], [0.766, 8.315, 25.581], [7.503, 8.324, 21.923], [1.891, 6.098, 12.882], [3.51, 2.892, 21.442], [2.582, 4.755, 21.761], [8.841, 1.264, 18.26], [0.766, 1.314, 25.581], [5.492, 2.047, 18.418], [6.016, 4.814, 25.579], [3.461, 0.366, 19.34], [3.544, 7.925, 17.358], [8.214, 6.532, 19.991], [1.272, 9.884, 20.534], [10.317, 4.497, 21.416], [5.892, 4.194, 14.138], [5.6, 9.025, 16.353], [2.538, 3.054, 19.665], [3.132, 6.106, 10.478], [4.157, 4.718, 14.155], [10.455, 7.328, 14.848], [9.954, 5.009, 13.04], [1.347, 1.082, 11.881], [5.802, 4.768, 18.31], [10.062, 1.599, 20.596], [7.808, 8.514, 14.768], [3.87, 5.952, 17.312], [5.504, 6.191, 15.982], [10.206, 10.087, 21.598], [8.429, 6.494, 16.808], [10.352, 3.473, 18.918], [3.214, 0.798, 14.028], [0.495, 5.853, 18.086], [6.996, 7.702, 16.612], [8.177, 9.179, 17.692], [9.883, 0.034, 16.148], [3.843, 0.236, 16.909], [3.573, 7.124, 12.329], [5.313, 3.49, 20.841], [0.209, 6.477, 16.372], [10.167, 10.281, 13.593], [7.792, 10.3, 14.006], [0.991, 1.13, 18.363], [0.842, 0.741, 14.718]]}, "structure_after_r2SCAN": {"cell_angstrom": [10.5, 10.5, 31.0], "elements": "O Si O Si O O O O O O Si O Si O O O O Si O Si O O O Si O O Si O O O O Si Si Si O O Si O Si O O O O O O O Si Si Si O Si O Si Si O Si O O O O Si O Si Si O O O O O O Si O O Hf O O Hf Hf Hf Hf O Hf O O Hf O Hf Hf Hf Hf O Hf O O O Hf O O Hf Hf O O O O O O O O O O O Hf Hf O O O O O Hf O Hf Hf O Hf Hf O O O Hf O O O O O O O Hf O O O O O O O O O O U O O O O O O O O O O U O U O O O O U O O O U O U O U O U", "tags": "01110011101001001010010001100110000011100011000111010000011110111111101121121222211212222111122112211222212212121121222121121112222112111112121111111111111111111111111111111111", "positions_angstrom": [[3.092, 1.121, 7.785], [2.073, 10.251, 11.3], [5.553, 5.657, 9.687], [6.509, 8.299, 11.238], [2.183, 6.984, 5.993], [3.866, 6.94, 8.034], [1.682, 2.237, 9.746], [9.577, 2.634, 14.276], [2.022, 8.747, 11.88], [9.058, 6.115, 8.703], [3.738, 0.979, 13.23], [5.565, 9.463, 7.626], [1.804, 0.98, 8.75], [10.505, 4.257, 9.058], [3.583, 2.873, 5.97], [0.832, 9.074, 6.632], [9.608, 2.381, 10.53], [8.568, 6.41, 7.192], [1.951, 10.161, 9.68], [7.041, 9.083, 8.188], [3.903, 4.361, 8.268], [3.176, 3.778, 17.301], [1.005, 6.893, 8.305], [4.42, 4.039, 6.753], [9.868, 6.897, 6.303], [1.854, 6.098, 16.224], [7.939, 0.424, 17.146], [9.535, 0.22, 5.624], [8.294, 2.97, 8.253], [1.126, 1.933, 16.037], [7.19, 6.794, 11.463], [8.001, 0.454, 6.156], [0.483, 0.132, 6.358], [3.167, 1.306, 6.179], [6.786, 10.088, 5.419], [8.024, 4.979, 6.57], [0.518, 5.154, 12.134], [5.42, 3.536, 15.936], [4.794, 3.531, 17.466], [7.524, 7.674, 7.434], [7.779, 2.079, 5.978], [0.487, 0.898, 7.805], [6.975, 8.828, 9.757], [4.088, 2.564, 13.278], [7.997, 10.326, 7.686], [5.934, 3.531, 6.96], [3.774, 6.914, 6.39], [9.074, 3.547, 9.528], [0.668, 2.298, 11.011], [4.884, 8.054, 11.454], [7.532, 3.424, 6.902], [6.118, 4.353, 11.961], [3.947, 5.738, 9.141], [5.308, 9.598, 6.029], [4.627, 8.132, 5.678], [0.841, 7.464, 6.781], [4.285, 0.281, 5.612], [3.436, 8.007, 14.07], [1.078, 9.51, 15.485], [9.74, 4.893, 15.66], [9.175, 4.19, 14.33], [4.343, 5.45, 5.925], [0.069, 5.89, 9.224], [6.72, 5.36, 10.773], [7.997, 4.482, 10.306], [1.05, 3.637, 11.836], [3.5, 0.468, 11.706], [0.237, 6.087, 10.819], [7.548, 4.404, 14.321], [1.712, 0.873, 5.547], [9.528, 2.125, 18.998], [4.777, 10.539, 14.068], [2.9, 3.281, 23.629], [6.633, 8.652, 20.094], [5.55, 10.349, 19.618], [8.1, 8.527, 25.584], [0.5, 4.948, 19.864], [9.397, 3.276, 25.212], [1.486, 8.529, 24.111], [4.149, 3.277, 25.214], [5.621, 10.277, 23.822], [5.583, 1.83, 20.331], [6.968, 1.594, 21.917], [8.15, 6.776, 23.626], [2.515, 10.335, 21.326], [8.1, 1.529, 25.584], [9.397, 6.776, 25.212], [9.398, 10.276, 25.213], [6.734, 1.526, 24.108], [2.131, 1.96, 17.971], [1.859, 8.547, 22.12], [5.891, 5.242, 20.259], [7.072, 5.049, 21.996], [8.149, 10.275, 23.626], [2.851, 8.529, 25.587], [8.162, 3.296, 21.534], [5.346, 7.79, 18.513], [2.851, 5.033, 25.588], [1.485, 5.03, 24.112], [8.863, 6.615, 21.584], [6.912, 9.509, 12.263], [0.041, 5.027, 25.634], [2.851, 1.53, 25.586], [8.101, 5.028, 25.585], [0.372, 6.778, 23.823], [6.871, 0.92, 16.02], [8.151, 3.277, 23.626], [5.294, 8.526, 25.632], [2.348, 6.081, 19.241], [5.622, 3.276, 23.823], [6.969, 3.413, 19.978], [4.148, 10.276, 25.213], [3.921, 9.69, 18.476], [4.576, 6.488, 21.005], [5.293, 1.526, 25.635], [6.654, 1.952, 13.476], [0.372, 3.277, 23.825], [0.372, 10.279, 23.824], [6.735, 5.026, 24.108], [0.136, 6.783, 20.644], [1.484, 1.528, 24.112], [2.669, 6.951, 21.245], [1.516, 1.554, 22.035], [6.734, 8.527, 24.109], [3.058, 9.615, 15.401], [8.372, 9.648, 20.083], [9.527, 8.482, 22.24], [2.9, 10.278, 23.628], [4.148, 6.776, 25.212], [5.621, 6.776, 23.821], [2.9, 6.78, 23.628], [4.019, 1.332, 21.499], [3.286, 8.727, 20.151], [0.043, 8.527, 25.636], [6.76, 8.572, 21.986], [1.671, 5.948, 12.967], [2.805, 3.112, 21.479], [1.905, 5.008, 21.78], [8.16, 1.507, 18.331], [0.043, 1.526, 25.636], [4.973, 2.226, 18.372], [5.293, 5.026, 25.634], [2.751, 0.598, 19.384], [2.883, 8.316, 17.267], [7.506, 6.729, 20.049], [0.497, 10.107, 20.661], [9.634, 4.689, 21.452], [5.63, 3.876, 13.861], [5.056, 9.277, 16.402], [1.857, 3.312, 19.692], [3.062, 5.995, 10.464], [4.42, 5.543, 13.543], [9.958, 7.382, 14.71], [9.678, 4.991, 13.002], [0.916, 0.868, 11.807], [5.232, 4.909, 18.282], [9.354, 1.815, 20.641], [7.26, 8.881, 14.804], [3.361, 6.248, 17.486], [4.74, 6.494, 16.167], [9.392, 10.295, 21.649], [7.884, 6.838, 16.768], [9.668, 3.724, 18.942], [2.4, 0.596, 14.079], [-0.088, 6.156, 18.068], [6.403, 7.952, 16.6], [7.457, 9.45, 17.708], [9.302, 0.237, 16.321], [3.199, 0.47, 16.947], [3.291, 7.057, 12.367], [4.615, 3.692, 20.834], [-0.24, 6.788, 16.338], [9.306, 10.548, 13.664], [7.062, 10.664, 14.031], [0.313, 1.389, 18.434], [0.164, 0.826, 14.811]]}, "run_times": ["melt and quench of 2 cells with the learned potential PET-MAD, 64 runs (176 atoms): 2,322 to 5,152 s each on 4 vCPUs (AMD EPYC, Intel Xeon).", "r²SCAN relaxation, 127 runs (176 atoms): 468 to 9,899 s each on 16 vCPUs (AMD EPYC, Intel Xeon).", "HSE06 single point, 4 runs (176 atoms): 691 to 1,403 s each on 16 vCPUs (AMD EPYC, Intel Xeon)."]}